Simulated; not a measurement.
{"formula": "Ca2PbGeCl8", "space_group": "P2/m", "property": "orbital make-up of the electronic states", "method": {"name": "r²SCAN+rVV10, with Löwdin's projections of the states", "program": "our DFT code", "known_error": "In our tests on 61 crystals, our DFT code and VASP agreed within 0.05 eV on a centre and 1 point on a share nine times in ten, but another choice of orbitals often changes a share by 10 to 60% of itself, and typically moves a centre by 0.1 eV, or by 0.3 for an early metal's d and 0.7 for a metal's p."}, "notes": ["Our DFT code projects the states on free atoms' orbitals, made orthogonal by Löwdin's method, and our own script averages over energy, so counts and shares are approximate.", "A shell's centre is the mean energy of the middle 80% of its filled states, over all its element's atoms, and its marks are the means around their 10% and 90% points. Its count includes its share of the bonds, so a formally empty shell has one too.", "Energies are from the valence-band top, and states are counted down to −17 eV. A shell may have gaps between its marks, so its centre is a mean and needn't be a level. Weight in a distant band can pull a mark far out, and the centre too.", "The shares of the highest filled and the lowest empty state are means over any states that are degenerate with them. Those within 0.3 eV can differ, since a flatter band nearby can outweigh that state.", "The rest of the states lies in shells that aren't named, such as most elements' outer s, or in no orbital, as between the atoms. Most metals' empty p shells aren't projected on, so their neighbours' counts and shares take in part of that weight.", "The empty d shell of Ca is projected on for the shares, and not for the counts.", "The d shell of Ca is wide enough to take in part of the neighbours' states, so its weight in the filled states can be too high.", "These states are calculated without spin–orbit coupling, which would split Pb 6p.", "The remaining notes are on the crystal's structure and ground state.", "Without spin–orbit coupling, the gap in r²SCAN+rVV10 of a halide of Tl or Pb is typically about 10% too narrow.", "With spin–orbit coupling a gap in r²SCAN+rVV10 is usually too narrow, so it needn't be nearer the real one than the gap without."], "structure": {"cell": {"a": 6.202, "b": 8.291, "c": 6.491, "beta": 90.1}, "sites": [["Ca", "2i", 0, 0.2566, 0], ["Pb", "1g", 0.5, 0, 0.5], ["Ge", "1h", 0.5, 0.5, 0.5], ["Cl", "2m", 0.236, 0, 0.1386], ["Cl", "2n", 0.2462, 0.5, 0.1617], ["Cl", "4o", 0.2524, 0.2675, 0.6558]], "relaxed_in": "r²SCAN+rVV10", "starting_structure": "a calculated one from the Alexandria database"}, "values": {"filled_shells": {"Pb 6s": {"electrons_per_atom": 2.0, "centre_eV": -6.12, "lower_mark_eV": -8.0, "upper_mark_eV": -0.7}, "Pb 6p": {"electrons_per_atom": 1.2, "centre_eV": null, "lower_mark_eV": null, "upper_mark_eV": -2.4}, "Ge 4s": {"electrons_per_atom": 2.0, "centre_eV": -5.47, "lower_mark_eV": -8.7, "upper_mark_eV": -0.2}, "Ge 4p": {"electrons_per_atom": 1.4, "centre_eV": null, "lower_mark_eV": null, "upper_mark_eV": -2.8}, "Cl 3p": {"electrons_per_atom": 5.6, "centre_eV": -2.24, "lower_mark_eV": -3.5, "upper_mark_eV": -1.2}}, "shares_within_0.3_eV_of_the_valence_band_top_percent": {"Cl 3p": 69, "Ge 4s": 26, "Ca 3d": 2, "Pb 6s": 1, "the rest": 2}, "shares_within_0.3_eV_of_the_conduction_band_bottom_percent": {"Pb 6p": 43, "Ge 4p": 34, "Cl 3p": 7, "Ca 3d": 3, "the rest": 13}, "shares_of_the_highest_filled_state_percent": {"Cl 3p": 71, "Ge 4s": 23, "Pb 6s": 3, "Ca 3d": 2, "the rest": 1}, "shares_of_the_lowest_empty_state_percent": {"Pb 6p": 46, "Ge 4p": 32, "Cl 3p": 5, "Ca 3d": 2, "the rest": 16}}, "ground_state": {"method": "r²SCAN+rVV10", "program": "our DFT code", "energy_above_hull_meV_per_atom": 56, "magnetic_order": "none"}, "notes_on_the_results": {"notes": ["Part of Pb 6p lies far down, among the s bands, which pull its lower mark down to −14.5 eV, and can pull its centre too, which comes out at −4.97 eV, so neither is given as a value.", "Part of Ge 4p lies far down, among the s bands, which pull its lower mark down to −14.5 eV, and can pull its centre too, which comes out at −4.97 eV, so neither is given as a value."]}, "run_times": {"this_property": ["Our DFT code, r²SCAN+rVV10 single point with density of states, 2 runs (12 atoms, 48 k-points, 567-point k-mesh for the density of states): 28 to 37 s each on 16 vCPUs (Intel Xeon).", "Of these, the runs added for the analysis of the shells (methods run: r²SCAN+rVV10) used 7.5 vCPU-minutes.", "Of these, the runs added for the analysis of the band edges (methods run: r²SCAN+rVV10) used 9.9 vCPU-minutes.", "A calculation may also rest on runs that weren't added for it."]}}